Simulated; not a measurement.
{"formula": "Sc5Ru", "space_group": "C2/m", "property": "orbital make-up of the electronic states", "method": {"name": "r²SCAN, with Löwdin's projections of the states", "program": "our DFT code", "known_error": "In our tests on 61 crystals, our DFT code and VASP agreed within 0.05 eV on a centre and 1 point on a share nine times in ten, but another choice of orbitals often changes a share by 10 to 60% of itself, and typically moves a centre by 0.1 eV, or by 0.3 for an early metal's d and 0.7 for a metal's p."}, "notes": ["Our DFT code projects the states on free atoms' orbitals, made orthogonal by Löwdin's method, and our own script averages over energy, so counts and shares are approximate.", "A shell's centre is the mean energy of the middle 80% of its filled states, over all its element's atoms, and its marks are the means around their 10% and 90% points. Its count includes its share of the bonds, so a formally empty shell has one too.", "Energies are from the Fermi level, and states are counted down to −12 eV, or −17 for Sc 3d. A shell may have gaps between its marks, so its centre is a mean and needn't be a level. Weight in a distant band can pull a mark far out, and the centre too.", "Densities of states are of both spins, and are converged to about 5%, except beside narrow peaks and in dips. Those at the Fermi level are averaged over about 0.1 eV, so beside a steep edge they take in its tail.", "The rest of the states lies in shells that aren't named, such as most elements' outer s, or in no orbital, as between the atoms. Most metals' empty p shells aren't projected on, so their neighbours' counts and shares take in part of that weight.", "The d shell of Sc is wide enough to take in part of the neighbours' states, so its weight in the filled states and at the Fermi level can be too high.", "The remaining notes are on the crystal's structure and ground state.", "r²SCAN can give a metal moments that are too large, or that the real one lacks, and can choose the wrong order."], "values": {"filled_shells": {"Sc 3d": {"electrons_per_atom": 1.8, "centre_eV": -1.18, "lower_mark_eV": -2.7, "upper_mark_eV": -0.2}, "Ru 4d": {"electrons_per_atom": 7.5, "centre_eV": -2.22, "lower_mark_eV": -3.0, "upper_mark_eV": -1.3}}, "states_at_the_fermi_level_per_eV_per_atom": 0.77, "mean_states_per_eV_per_atom_in_ranges_from_the_fermi_level": {"−1.5 to 0 eV": 0.98, "−0.3 to 0 eV": 0.98, "0 to 0.3 eV": 0.6, "0 to 1.5 eV": 1.16}, "shares_at_the_fermi_level_percent": {"Sc 3d": 81, "Ru 4d": 3, "the rest": 15}, "states_at_the_fermi_level_per_eV_per_atom_of_its_element": {"Sc 3d": 0.75, "Ru 4d": 0.16}}, "structure": {"cell": {"a": 11.196, "b": 3.312, "c": 7.728, "beta": 111.51}, "sites": [["Sc", "2a", 0, 0, 0], ["Sc", "4i", 0.3355, 0, 0.2106], ["Sc", "4i", 0.3651, 0, 0.6309], ["Ru", "2c", 0, 0, 0.5]], "relaxed_in": "r²SCAN", "starting_structure": "a calculated one from the Alexandria database"}, "ground_state": {"method": "r²SCAN", "program": "our DFT code", "energy_above_hull_meV_per_atom": 33, "magnetic_order": "antiferromagnetic"}, "notes_on_the_results": {"notes": ["Within 1.5 eV of the Fermi level the density of states, per eV and atom and averaged over about 0.1 eV, is highest (1.53) at +1.10 eV. Within 1.5 eV of the Fermi level it is lowest (0.55) at +0.15 eV."]}, "run_times": {"this_property": ["Our DFT code, r²SCAN single point with density of states (12 atoms, 220 k-points, 1,260-point k-mesh for the density of states, spin-polarised): 8.2 min on 16 vCPUs (AMD EPYC)."]}}